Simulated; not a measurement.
{"material": "TaNi₂Ga on diamond(111)", "family": "contacts to diamond", "design": {"semiconductor": "diamond", "face": "(111)", "contact": "TaNi2Ga", "termination": null}, "name": "TaNi₂Ga on diamond(111)", "semiconductor": "diamond", "semiconductor_face": "(111)", "contact": "TaNi2Ga", "contact_structure": "relaxed from COD 1522471", "contact_space_group": "Fm-3m", "spin": "none, so any magnetic order is left out", "terminating_element": null, "segregated_element": null, "method": "Periodic cells of alternating semiconductor and contact, each with two interfaces and its own orientation of the contact, which takes the strain. The learned potential PET-MAD chose each cell's endings and arrangement. Our DFT code then relaxed all but the semiconductor's middle in r²SCAN (PAW, 480 eV). A barrier joins r²SCAN's Fermi level to the bulk's HSE06 band edges through the electrostatic potential in that middle, with spin–orbit coupling in the valence edge. It and the interface energy are means of the cell's two interfaces. The interface energy is against the bulk semiconductor and the strained contact, whose strain energy is the learned potential's, at the chemical potentials given, which are in the middle of any range that is left free, and against the pure element for any added atoms. That with no reservoir has each cell at the potentials that favour it least, of those that the two crystals allow. A relaxation has settled once its forces are under 0.12 eV/Å and the next step promises under 0.03 eV, or once they are under 0.35 eV/Å and two steps have gained under 0.03 eV.", "check_against_measurements": {"summary": "This method failed its comparison with measurements on such contacts. Against published hole barriers of 38 contacts on bare or terminated diamond, it was 0.62 eV off (root mean square), and 0.31 eV too high on average. The difference between two contacts or terminations was 0.66 eV off, which ties with the 0.67 eV of predicting none. Compounds and interface energies are unchecked. That comparison came before terminated faces were made to keep their order, and a rerun of most of those cases was no better. The calculated gap is 5.30 eV, against a measured 5.47 (as quoted by Baumann and Nemanich, Journal of Applied Physics 83, 2072, 1998). So these values are this method's, and aren't known to be a real contact's.", "properties": {}}, "notes": ["with one cell, the barrier is that of the arrangement found, and another search could give a different one", "every interface is clean and at 0 K; the search lets the outer 3 to 4 Å of each crystal mix, which for a reactive metal can take up most or all of the contact, as that may be only 11 Å thick", "the search is short and can miss the lowest arrangement, and the barriers have no image lowering or band bending", "the k-mesh is shifted to leave out the zone's centre, so states at a band's very edge aren't sampled; a negative barrier means that the Fermi level lies in the band, and its size is rough", "VASP supplied the band edges' small steps from the k-mesh to the true extrema, and the spin–orbit shift"], "electron_barrier_eV": 4.17, "hole_barrier_eV": 1.12, "hse06_band_gap_eV": 5.3, "interface_energy_J_per_m2": 3.05, "interface_energy_with_no_reservoir_J_per_m2": 3.7, "values_are": "means over the cells", "cells_without_a_result": 0, "barrier_standard_error_eV": 0.14, "barrier_standard_error_is": "from the 0.14 eV by which such a contact's cells usually scatter", "chemical_potentials_against_the_elements_eV": {"C": 0.0, "Ta": -0.49, "Ni": -0.25, "Ga": -0.49}, "cells": [{"contact_face": "(100)", "contact_strains_percent": [4.1, 0.2], "area_angstrom2": 54.9, "formula": "C180Ga17Ni24Ta13", "electron_barrier_eV": 4.17, "hole_barrier_eV": 1.12, "interface_energy_J_per_m2": 3.05, "k_mesh": [6, 2, 1], "largest_force_eV_per_angstrom": 0.172, "relaxation_settled": true, "thickest_mixed_layer_angstrom": 0.0, "contact_atoms": 54, "contact_atoms_over_3.6_angstrom_from_the_semiconductors": 32, "structure_from_the_learned_potential": {"lattice_angstrom": [[0.0, 4.361, 0.0], [-12.589, 0.0, 0.0], [-5.438, 1.297, 32.209]], "species": ["Ga", "Ta", "Ta", "Ga", "Ga", "Ta", "Ni", "Ni", "Ni", "Ni", "Ni", "Ni", "Ga", "Ga", "Ga", "Ga", "Ta", "Ta", "C", "C", "C", "C", "C", "C", "C", "C", "C", "C", "C", "C", "C", "C", "C", "C", "C", "C", "C", "C", "C", "C", "C", "C", "C", "C", "C", "C", "C", "C", "C", "C", "C", "C", "C", "C", "C", "C", "C", "C", "C", "C", "C", "C", "C", "C", "C", "C", "C", "C", "C", "C", "C", "C", "C", "C", "C", "C", "C", "C", "C", "C", "C", "C", "C", "C", "C", "C", "C", "C", "C", "C", "C", "C", "C", "C", "C", "C", "C", "C", "C", "C", "C", "C", "C", "C", "C", "C", "C", "C", "C", "C", "C", "C", "C", "C", "C", "C", "C", "C", "C", "C", "C", "C", "C", "C", "C", "C", "C", "C", "C", "C", "C", "C", "C", "C", "C", "C", "C", "C", "C", "C", "C", "C", "C", "C", "C", "C", "C", "C", "C", "C", "C", "C", "C", "C", "C", "C", "C", "C", "C", "C", "C", "C", "C", "C", "C", "C", "C", "C", "C", "C", "C", "C", "C", "C", "C", "C", "C", "C", "C", "C", "C", "C", "C", "C", "C", "C", "C", "C", "C", "C", "C", "C", "C", "C", "C", "C", "C", "C", "Ta", "Ta", "Ga", "Ga", "Ga", "Ga", "Ni", "Ni", "Ni", "Ni", "Ni", "Ni", "Ta", "Ga", "Ga", "Ta", "Ta", "Ga", "Ni", "Ni", "Ni", "Ni", "Ni", "Ni", "Ta", "Ta", "Ta", "Ga", "Ga", "Ga", "Ni", "Ni", "Ni", "Ni", "Ni", "Ni"], "cartesian_positions_angstrom": [[-1.269, 1.031, -13.395], [-3.416, 3.056, -13.268], [-11.699, 3.131, -13.286], [-9.657, 1.216, -13.194], [-5.474, 1.185, -13.186], [-7.557, 3.154, -13.132], [-1.255, 3.198, -12.04], [-11.835, 0.897, -11.927], [-3.284, 0.841, -11.921], [-7.56, 0.935, -11.766], [-5.422, 3.532, -11.726], [-9.698, 3.554, -11.735], [-1.266, 0.914, -10.588], [-3.157, 3.14, -10.502], [-11.95, 3.161, -10.503], [-7.563, 3.181, -10.461], [-5.228, 1.339, -10.207], [-9.878, 1.348, -10.21], [-1.26, 0.762, -8.544], [-12.558, 2.932, -8.519], [-2.55, 2.933, -8.523], [-11.276, 0.729, -8.48], [-3.831, 0.728, -8.48], [-7.557, 2.904, -8.453], [-5.057, 2.865, -8.442], [-6.301, 0.713, -8.432], [-10.055, 2.869, -8.448], [-8.809, 0.711, -8.434], [-1.26, 3.656, -8.071], [-12.566, 1.466, -8.049], [-2.543, 1.469, -8.054], [-11.306, 3.633, -7.991], [-3.802, 3.631, -7.996], [-7.556, 1.443, -7.973], [-6.304, 3.616, -7.976], [-8.811, 3.616, -7.974], [-5.047, 1.44, -7.914], [-10.06, 1.445, -7.918], [-1.257, 3.639, -6.467], [0.001, 1.456, -6.45], [-2.519, 1.455, -6.458], [-11.323, 3.629, -6.419], [-3.78, 3.633, -6.425], [-7.551, 1.452, -6.407], [-6.297, 3.629, -6.405], [-8.805, 3.619, -6.403], [-5.038, 1.448, -6.376], [-10.071, 1.444, -6.381], [-12.591, 0.0, -5.933], [-1.261, 2.184, -5.944], [-2.513, 0.001, -5.935], [-11.334, 2.175, -5.907], [-3.769, 2.179, -5.914], [-7.553, -0.003, -5.897], [-5.035, 4.353, -5.895], [-10.064, 4.348, -5.897], [-8.811, 2.169, -5.893], [-6.297, 2.179, -5.89], [-0.002, -0.004, -4.376], [-1.262, 2.179, -4.379], [-2.516, 0.002, -4.377], [-3.772, 2.182, -4.37], [-7.553, -0.002, -4.359], [-5.037, 4.358, -4.356], [-11.332, 2.18, -4.363], [-8.812, 2.173, -4.357], [-10.076, -0.008, -4.359], [-6.296, 2.18, -4.355], [-3.774, 0.728, -3.856], [-5.034, 2.906, -3.846], [-1.258, 0.722, -3.864], [-2.517, 2.91, -3.859], [-11.335, 0.724, -3.855], [-0.003, 2.904, -3.86], [-8.814, 0.719, -3.846], [-10.069, 2.904, -3.844], [-6.296, 0.727, -3.844], [-7.556, 2.906, -3.844], [-3.777, 0.727, -2.313], [-5.036, 2.907, -2.313], [-1.259, 0.727, -2.313], [-2.518, 2.907, -2.313], [-11.33, 0.727, -2.313], [0.0, 2.907, -2.313], [-8.812, 0.727, -2.313], [-10.071, 2.907, -2.313], [-6.294, 0.727, -2.313], [-7.553, 2.907, -2.313], [-2.518, 1.454, -1.799], [-3.777, 3.634, -1.799], [0.0, 1.454, -1.799], [-1.259, 3.634, -1.799], [-10.071, 1.454, -1.799], [-11.33, 3.634, -1.799], [-7.553, 1.454, -1.799], [-8.812, 3.634, -1.799], [-5.036, 1.454, -1.799], [-6.294, 3.634, -1.799], [-2.518, 1.454, -0.257], [-3.777, 3.634, -0.257], [0.0, 1.454, -0.257], [-1.259, 3.634, -0.257], [-10.071, 1.454, -0.257], [-11.33, 3.634, -0.257], [-7.553, 1.454, -0.257], [-8.812, 3.634, -0.257], [-5.036, 1.454, -0.257], [-6.294, 3.634, -0.257], [-1.259, 2.18, 0.257], [-2.518, 4.361, 0.257], [-11.33, 2.18, 0.257], [0.0, 4.361, 0.257], [-8.812, 2.18, 0.257], [-10.071, 4.361, 0.257], [-6.294, 2.18, 0.257], [-7.553, 4.361, 0.257], [-3.777, 2.18, 0.257], [-5.036, 4.361, 0.257], [-1.259, 2.18, 1.799], [-2.518, 4.361, 1.799], [-11.33, 2.18, 1.799], [0.0, 4.361, 1.799], [-8.812, 2.18, 1.799], [-10.071, 4.361, 1.799], [-6.294, 2.18, 1.799], [-7.553, 4.361, 1.799], [-3.777, 2.18, 1.799], [-5.036, 4.361, 1.799], [0.0, 2.907, 2.313], [-1.259, 0.727, 2.313], [-10.071, 2.907, 2.313], [-11.33, 0.727, 2.313], [-7.553, 2.907, 2.313], [-8.812, 0.727, 2.313], [-5.036, 2.907, 2.313], [-6.294, 0.727, 2.313], [-2.518, 2.907, 2.313], [-3.777, 0.727, 2.313], [-0.006, 2.909, 3.855], [-1.262, 0.731, 3.86], [-10.071, 2.912, 3.845], [-11.331, 0.727, 3.845], [-7.554, 2.908, 3.845], [-8.815, 0.726, 3.842], [-5.032, 2.913, 3.854], [-6.291, 0.726, 3.844], [-2.516, 2.904, 3.862], [-3.774, 0.722, 3.86], [-11.334, 3.637, 4.358], [-7.553, 1.452, 4.35], [-10.072, 1.457, 4.354], [-0.002, 1.454, 4.366], [-6.296, 3.638, 4.357], [-5.029, 1.456, 4.359], [-8.811, 3.636, 4.359], [-1.264, 3.637, 4.373], [-3.77, 3.629, 4.374], [-2.52, 1.451, 4.381], [-11.327, 3.644, 5.895], [-10.064, 1.456, 5.888], [-7.56, 1.454, 5.887], [-6.294, 3.636, 5.893], [-12.592, 1.457, 5.912], [-8.808, 3.637, 5.898], [-5.034, 1.45, 5.907], [-3.776, 3.634, 5.93], [-1.262, 3.634, 5.931], [-2.519, 1.451, 5.944], [-6.301, 2.182, 6.374], [-11.321, 2.187, 6.376], [-10.065, 0.006, 6.4], [-8.81, 2.184, 6.404], [-7.55, 0.005, 6.402], [-5.042, 4.359, 6.42], [-12.584, 4.363, 6.418], [-1.256, 2.18, 6.448], [-3.784, 2.178, 6.444], [-2.52, 4.356, 6.464], [-11.324, 2.197, 7.917], [-6.304, 2.187, 7.919], [-8.814, 2.19, 7.969], [-10.069, 0.018, 7.97], [-7.558, 0.016, 7.972], [-12.569, 4.369, 7.986], [-5.063, 4.359, 7.986], [-1.24, 2.164, 8.045], [-3.801, 2.162, 8.043], [-2.525, 4.343, 8.068], [-10.066, 2.922, 8.43], [-7.559, 2.919, 8.431], [-11.315, 0.77, 8.439], [-6.312, 0.761, 8.446], [-8.812, 0.728, 8.448], [-12.542, 2.91, 8.476], [-5.087, 2.903, 8.481], [-3.819, 0.699, 8.522], [-1.232, 0.699, 8.518], [-2.521, 2.874, 8.539], [-11.139, 2.297, 10.208], [-6.493, 2.289, 10.213], [-8.813, 0.428, 10.457], [-4.422, 0.471, 10.504], [-0.624, 0.488, 10.497], [-2.52, 2.709, 10.581], [-6.68, 0.079, 11.738], [-10.939, 0.095, 11.734], [-8.804, 2.681, 11.764], [-0.486, 2.786, 11.906], [-4.542, 2.745, 11.926], [-2.525, 0.347, 12.047], [-8.807, 0.458, 13.141], [-10.896, 2.427, 13.172], [-6.722, 2.401, 13.178], [-4.671, 0.511, 13.288], [-0.363, 0.565, 13.262], [-2.514, 2.517, 13.369], [-8.847, 2.71, 14.506], [-4.62, 2.723, 14.665], [-0.37, 2.797, 14.596], [-10.865, 0.187, 14.658], [-6.754, 0.084, 14.696], [-2.502, 0.282, 14.73], [-6.777, 2.316, 16.015], [-2.447, 2.538, 16.167], [-10.913, 2.452, 16.095], [-8.839, 0.203, 16.094], [-4.595, 0.288, 16.108], [-0.383, 0.334, 16.123], [-6.698, 0.175, 17.456], [-2.451, 0.424, 17.524], [-10.943, 0.355, 17.542], [-8.864, 2.127, 17.607], [-4.605, 2.238, 17.531], [-0.383, 2.198, 17.706]]}, "structure_relaxed_in_r2scan": {"lattice_angstrom": [[0.0, 4.361, 0.0], [-12.589, 0.0, 0.0], [-5.448, 1.812, 32.216]], "species": ["Ga", "Ta", "Ta", "Ga", "Ga", "Ta", "Ni", "Ni", "Ni", "Ni", "Ni", "Ni", "Ga", "Ga", "Ga", "Ga", "Ta", "Ta", "C", "C", "C", "C", "C", "C", "C", "C", "C", "C", "C", "C", "C", "C", "C", "C", "C", "C", "C", "C", "C", "C", "C", "C", "C", "C", "C", "C", "C", "C", "C", "C", "C", "C", "C", "C", "C", "C", "C", "C", "C", "C", "C", "C", "C", "C", "C", "C", "C", "C", "C", "C", "C", "C", "C", "C", "C", "C", "C", "C", "C", "C", "C", "C", "C", "C", "C", "C", "C", "C", "C", "C", "C", "C", "C", "C", "C", "C", "C", "C", "C", "C", "C", "C", "C", "C", "C", "C", "C", "C", "C", "C", "C", "C", "C", "C", "C", "C", "C", "C", "C", "C", "C", "C", "C", "C", "C", "C", "C", "C", "C", "C", "C", "C", "C", "C", "C", "C", "C", "C", "C", "C", "C", "C", "C", "C", "C", "C", "C", "C", "C", "C", "C", "C", "C", "C", "C", "C", "C", "C", "C", "C", "C", "C", "C", "C", "C", "C", "C", "C", "C", "C", "C", "C", "C", "C", "C", "C", "C", "C", "C", "C", "C", "C", "C", "C", "C", "C", "C", "C", "C", "C", "C", "C", "C", "C", "C", "C", "C", "C", "Ta", "Ta", "Ga", "Ga", "Ga", "Ga", "Ni", "Ni", "Ni", "Ni", "Ni", "Ni", "Ta", "Ga", "Ga", "Ta", "Ta", "Ga", "Ni", "Ni", "Ni", "Ni", "Ni", "Ni", "Ta", "Ta", "Ta", "Ga", "Ga", "Ga", "Ni", "Ni", "Ni", "Ni", "Ni", "Ni"], "cartesian_positions_angstrom": [[-1.272, 0.684, -13.371], [-3.452, 3.022, -13.273], [-11.669, 3.057, -13.278], [-9.625, 1.053, -13.207], [-5.493, 1.015, -13.217], [-7.55, 3.093, -13.136], [-1.262, 2.796, -12.08], [-11.816, 0.862, -11.948], [-3.3, 0.827, -11.938], [-7.56, 0.838, -11.78], [-5.364, 3.509, -11.601], [-9.753, 3.518, -11.61], [-1.261, 0.8, -10.594], [-3.075, 3.09, -10.499], [-12.034, 3.104, -10.502], [-7.559, 3.076, -10.459], [-5.213, 1.296, -10.215], [-9.899, 1.299, -10.215], [-1.262, 0.737, -8.534], [-12.555, 2.926, -8.515], [-2.551, 2.926, -8.516], [-11.292, 0.732, -8.471], [-3.818, 0.732, -8.471], [-7.554, 2.909, -8.454], [-5.05, 2.885, -8.423], [-6.308, 0.711, -8.435], [-10.06, 2.883, -8.423], [-8.803, 0.71, -8.436], [-1.259, 3.639, -8.061], [-12.574, 1.462, -8.049], [-2.537, 1.464, -8.048], [-11.307, 3.637, -7.992], [-3.8, 3.636, -7.994], [-7.556, 1.448, -7.987], [-6.298, 3.622, -7.978], [-8.812, 3.62, -7.978], [-5.045, 1.454, -7.932], [-10.064, 1.452, -7.932], [-1.261, 3.637, -6.464], [-0.0, 1.452, -6.456], [-2.517, 1.455, -6.456], [-11.326, 3.633, -6.423], [-3.781, 3.635, -6.424], [-7.554, 1.449, -6.411], [-6.297, 3.628, -6.407], [-8.81, 3.627, -6.408], [-5.04, 1.446, -6.378], [-10.069, 1.445, -6.378], [-12.591, -0.0, -5.935], [-1.258, 2.182, -5.947], [-2.517, 0.003, -5.935], [-11.336, 2.178, -5.918], [-3.772, 2.18, -5.921], [-7.554, -0.005, -5.904], [-5.039, 4.351, -5.901], [-10.069, 4.35, -5.901], [-8.811, 2.177, -5.901], [-6.298, 2.178, -5.9], [-0.004, 0.002, -4.377], [-1.26, 2.186, -4.384], [-2.518, 0.003, -4.378], [-3.775, 2.183, -4.372], [-7.553, 0.002, -4.361], [-5.036, 4.359, -4.36], [-11.331, 2.181, -4.369], [-8.81, 2.18, -4.36], [-10.074, -0.003, -4.36], [-6.298, 2.182, -4.359], [-3.776, 0.73, -3.858], [-5.035, 2.904, -3.852], [-1.261, 0.73, -3.866], [-2.518, 2.909, -3.863], [-11.333, 0.728, -3.857], [-0.001, 2.908, -3.864], [-8.814, 0.727, -3.85], [-10.07, 2.904, -3.851], [-6.294, 0.729, -3.849], [-7.554, 2.91, -3.848], [-3.777, 0.727, -2.313], [-5.036, 2.907, -2.313], [-1.259, 0.727, -2.313], [-2.518, 2.907, -2.313], [-11.33, 0.727, -2.313], [0.0, 2.907, -2.313], [-8.812, 0.727, -2.313], [-10.071, 2.907, -2.313], [-6.294, 0.727, -2.313], [-7.553, 2.907, -2.313], [-2.518, 1.454, -1.799], [-3.777, 3.634, -1.799], [0.0, 1.454, -1.799], [-1.259, 3.634, -1.799], [-10.071, 1.454, -1.799], [-11.33, 3.634, -1.799], [-7.553, 1.454, -1.799], [-8.812, 3.634, -1.799], [-5.036, 1.454, -1.799], [-6.294, 3.634, -1.799], [-2.518, 1.454, -0.257], [-3.777, 3.634, -0.257], [0.0, 1.454, -0.257], [-1.259, 3.634, -0.257], [-10.071, 1.454, -0.257], [-11.33, 3.634, -0.257], [-7.553, 1.454, -0.257], [-8.812, 3.634, -0.257], [-5.036, 1.454, -0.257], [-6.294, 3.634, -0.257], [-1.259, 2.18, 0.257], [-2.518, 4.361, 0.257], [-11.33, 2.18, 0.257], [0.0, 4.361, 0.257], [-8.812, 2.18, 0.257], [-10.071, 4.361, 0.257], [-6.294, 2.18, 0.257], [-7.553, 4.361, 0.257], [-3.777, 2.18, 0.257], [-5.036, 4.361, 0.257], [-1.259, 2.18, 1.799], [-2.518, 4.361, 1.799], [-11.33, 2.18, 1.799], [0.0, 4.361, 1.799], [-8.812, 2.18, 1.799], [-10.071, 4.361, 1.799], [-6.294, 2.18, 1.799], [-7.553, 4.361, 1.799], [-3.777, 2.18, 1.799], [-5.036, 4.361, 1.799], [0.0, 2.907, 2.313], [-1.259, 0.727, 2.313], [-10.071, 2.907, 2.313], [-11.33, 0.727, 2.313], [-7.553, 2.907, 2.313], [-8.812, 0.727, 2.313], [-5.036, 2.907, 2.313], [-6.294, 0.727, 2.313], [-2.518, 2.907, 2.313], [-3.777, 0.727, 2.313], [-0.004, 2.911, 3.857], [-1.261, 0.728, 3.864], [-10.072, 2.912, 3.849], [-11.334, 0.733, 3.852], [-7.553, 2.915, 3.849], [-8.813, 0.732, 3.848], [-5.033, 2.91, 3.857], [-6.294, 0.732, 3.852], [-2.521, 2.91, 3.866], [-3.775, 0.728, 3.864], [-11.332, 3.64, 4.36], [-7.555, 1.46, 4.355], [-10.072, 1.457, 4.355], [-0.005, 1.458, 4.369], [-6.292, 3.64, 4.362], [-5.033, 1.456, 4.369], [-8.814, 3.64, 4.362], [-1.264, 3.634, 4.379], [-3.776, 3.636, 4.383], [-2.518, 1.454, 4.383], [-11.326, 3.645, 5.9], [-10.068, 1.459, 5.896], [-7.558, 1.458, 5.897], [-6.298, 3.647, 5.903], [-12.594, 1.457, 5.918], [-8.813, 3.644, 5.904], [-5.034, 1.458, 5.918], [-3.777, 3.634, 5.94], [-1.261, 3.639, 5.937], [-2.516, 1.457, 5.946], [-6.302, 2.191, 6.377], [-11.326, 2.189, 6.378], [-10.07, 0.01, 6.407], [-8.813, 2.19, 6.409], [-7.556, 0.009, 6.407], [-5.042, 4.365, 6.422], [-12.582, 4.363, 6.423], [-1.257, 2.185, 6.452], [-3.778, 2.179, 6.454], [-2.52, 4.362, 6.464], [-11.325, 2.184, 7.932], [-6.303, 2.187, 7.931], [-8.813, 2.192, 7.987], [-10.07, 0.017, 7.977], [-7.555, 0.021, 7.976], [-12.568, 4.366, 7.994], [-5.06, 4.364, 7.993], [-1.244, 2.176, 8.044], [-3.796, 2.173, 8.046], [-2.518, 4.358, 8.063], [-10.062, 2.927, 8.433], [-7.565, 2.931, 8.432], [-11.317, 0.755, 8.423], [-6.307, 0.757, 8.423], [-8.813, 0.73, 8.454], [-12.551, 2.907, 8.469], [-5.075, 2.907, 8.47], [-3.811, 0.712, 8.516], [-1.227, 0.716, 8.515], [-2.52, 2.896, 8.535], [-11.158, 2.351, 10.214], [-6.472, 2.345, 10.214], [-8.807, 0.526, 10.452], [-4.34, 0.57, 10.5], [-0.699, 0.577, 10.497], [-2.518, 2.83, 10.599], [-6.647, 0.136, 11.638], [-10.975, 0.154, 11.612], [-8.818, 2.771, 11.795], [-0.484, 2.845, 11.935], [-4.552, 2.836, 11.938], [-2.513, 0.615, 12.079], [-8.82, 0.519, 13.142], [-10.894, 2.632, 13.213], [-6.747, 2.559, 13.195], [-4.695, 0.604, 13.273], [-0.326, 0.61, 13.269], [-2.516, 2.808, 13.362], [-8.836, 2.743, 14.609], [-4.608, 2.801, 14.683], [-0.43, 2.783, 14.689], [-10.842, 0.545, 14.71], [-6.77, 0.342, 14.693], [-2.501, 0.647, 14.72], [-6.734, 2.568, 16.055], [-2.513, 2.817, 16.152], [-10.908, 2.737, 16.11], [-8.817, 0.493, 16.095], [-4.615, 0.544, 16.106], [-0.402, 0.558, 16.119], [-6.72, 0.331, 17.502], [-2.446, 0.654, 17.518], [-10.967, 0.574, 17.513], [-8.814, 2.654, 17.541], [-4.642, 2.695, 17.528], [-0.412, 2.669, 17.588]]}}], "notes_on_the_results": {"notes": ["the search could add or remove atoms at the chemical potentials given, as if from a reservoir, and the interface energy includes what that gained; had the two crystals been their only source, with pure elements left over, the same cells would give 3.70 J/m², or less if those elements reacted in turn"]}, "run_times": ["structure search with the learned potential PET-MAD, 2 runs (150 to 234 atoms): 1,093 to 1,541 s each on 16 vCPUs (AMD EPYC).", "r²SCAN relaxation in our DFT code (234 atoms): 990 s on 16 vCPUs (AMD EPYC).", "r²SCAN single point in our DFT code (234 atoms): 736 s on 16 vCPUs (AMD EPYC)."]}